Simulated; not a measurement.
{"formula": "NpAm2N4", "space_group": "Pbam", "property": "plasma frequency and Fermi velocity", "method": {"name": "r²SCAN", "program": "The DFT code and BoltzTraP2 26.3.1", "known_error": "In our tests on 28 metals, its plasma frequencies missed the measured ones by 13% in the median and were mostly too high, most of all in the magnets Fe and FeSn, at 1.7 and 2.6 times the measured."}, "notes": ["BoltzTraP2 interpolated the bands from 240 irreducible k-points. The sums over the Fermi surface are at 300 K, without spin–orbit coupling. The plasma frequency is Drude's, unscreened. All electrons are taken to have one mean free path λ, which isn't calculated. Correlations that make electrons heavier are left out.", "In reality an actinide's 5f bands are much changed by spin–orbit coupling and by correlation, which are left out, so these figures are only a rough guide wherever those bands reach the Fermi level.", "These are the figures of the magnetic order that is given, and can change much with that order.", "The remaining notes are on the crystal's structure and ground state.", "Nearly all the compounds of Am from which the hull is built are copies of like elements' compounds, so a missing competing phase is likelier than usual.", "r²SCAN can give a metal moments that are too large, or that the real one lacks, and can choose the wrong order."], "caution": "Some of these results are doubtful; see the notes after them.", "values": {"plasma_frequency_eV": 0.36, "rms_fermi_velocity_1e5_m_per_s": 0.67, "resistivity_times_mean_free_path_1e-16_ohm_m2": 271, "lowest_plasma_frequency_eV": 0.1, "highest_plasma_frequency_eV": 0.47, "resistivity_times_mean_free_path_along_best_axis_1e-16_ohm_m2": 170, "resistivity_times_mean_free_path_along_worst_axis_1e-16_ohm_m2": null}, "structure": {"cell": {"a": 5.874, "b": 9.866, "c": 3.567}, "sites": [["Np", "2a", 0, 0, 0], ["Am", "4h", 0.0625, 0.3227, 0.5], ["N", "4g", 0.1387, 0.8109, 0], ["N", "4h", 0.23, 0.0418, 0.5]], "relaxed_in": "r²SCAN", "starting_structure": "a guess, made by putting other elements into another crystal's structure, with its cell estimated from like compounds, by learned potentials and a fit to DFT's volumes"}, "ground_state": {"method": "r²SCAN", "program": "dft", "energy_above_hull_meV_per_atom": 0, "magnetic_order": "antiferromagnetic", "kind_of_order_is_decided_in_this_method": false}, "notes_on_the_results": {"notes": ["The plasma frequency is 0.47 eV along a, 0.41 along b and 0.10 along c, with a root mean square of 0.36. On their own k-mesh, these sums have 0.16 states per eV and atom at the Fermi level.", "The resistivity times λ is 170 × 10⁻¹⁶ Ω m² along a, 205 along b and 3200 along c, with a harmonic mean of 271. A product of over 999 isn't given as a value, since it is only rough, and the k-mesh's noise can make it far too low.", "A plasma frequency under 0.2 eV may be mostly the k-mesh's noise.", "In this method it has few carriers, whose number rests on a slight overlap of the bands, so these figures are only rough.", "The remaining notes are on the crystal's structure and ground state.", "A partly filled 5f shell has several states in r²SCAN, and a calculation can end in one that is up to 0.1 eV per atom above the lowest, with another gap and another ranking of the magnetic orders. In our tests, r²SCAN's volumes for metals with moments on uranium, plutonium or americium ran from 6% too small to 15% too large. In our tests against measurement, r²SCAN bound trivalent americium too weakly, by about 0.8 eV for each Am atom, and tetravalent by 0.4. So it can make americium divalent where it really isn't.", "The ground state's moments on neptunium and americium are the spins alone, without the orbital moments that spin–orbit coupling brings. The real moments on neptunium and americium, and their order, may be quite different, and in many such metals they vanish.", "The magnetic order is undecided, since the lowest states are too close to rank with confidence.", "DFT can miss strong correlation in the 5f bands of neptunium and americium, so the real states at the Fermi level may be quite different.", "Spin–orbit coupling takes the ground state's density of states at the Fermi level from 0.26 to 1.16 per eV per atom. So large a change may come from a sharp peak, and is then unreliable."]}, "run_times": {"this_property": ["r²SCAN single point with band energies, 7 runs (28 atoms, 224 k-points, spin-polarised): from 6.2 min (bands at 42 k-points) to 12 min (bands at 160 k-points) on 16 vCPUs (Intel Xeon), summing to 66 min.", "BoltzTraP2, band interpolation and Boltzmann transport, 3 runs (28 atoms, 24 bands): from 3 s (42 irreducible k-points) to 6 s (96 irreducible k-points) on 4 vCPUs (AMD EPYC), summing to 13 s.", "Together these used 18 vCPU-hours."]}}